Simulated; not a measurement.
{"formula": "Ta3W4", "space_group": "I4/mmm", "property": "plasma frequency and Fermi velocity", "method": {"name": "r²SCAN", "program": "The DFT code and BoltzTraP2 26.3.1", "known_error": "In our tests on 28 metals, its plasma frequencies missed the measured ones by 13% in the median and were mostly too high, most of all in the magnets Fe and FeSn, at 1.7 and 2.6 times the measured."}, "notes": ["BoltzTraP2 interpolated the bands from 1003 irreducible k-points. The sums over the Fermi surface are at 300 K, without spin–orbit coupling. The plasma frequency is Drude's, unscreened. All electrons are taken to have one mean free path λ, which isn't calculated. Correlations that make electrons heavier are left out."], "structure": {"cell": {"a": 3.203, "c": 22.752}, "sites": [["Ta", "2a", 0, 0, 0], ["Ta", "4e", 0, 0, 0.2879], ["W", "4e", 0, 0, 0.1399], ["W", "4e", 0, 0, 0.4277]], "relaxed_in": "r²SCAN", "starting_structure": "a calculated one from the Alexandria database"}, "values": {"plasma_frequency_eV": 6.67, "rms_fermi_velocity_1e5_m_per_s": 7.6, "resistivity_times_mean_free_path_1e-16_ohm_m2": 8.86, "lowest_plasma_frequency_eV": 5.79, "highest_plasma_frequency_eV": 7.07, "resistivity_times_mean_free_path_along_best_axis_1e-16_ohm_m2": 7.8, "resistivity_times_mean_free_path_along_worst_axis_1e-16_ohm_m2": 12.1}, "ground_state": {"method": "r²SCAN", "program": "dft", "energy_above_hull_meV_per_atom": 17, "magnetic_order": "none"}, "notes_on_the_results": {"notes": ["The plasma frequency is 7.07 eV in the ab plane and 5.79 along c, with a root mean square of 6.67. On their own k-mesh, these sums have 0.49 states per eV and atom at the Fermi level.", "The resistivity times λ is 7.80 × 10⁻¹⁶ Ω m² in the ab plane and 12.1 along c, with a harmonic mean of 8.86."]}, "run_times": {"this_property": ["r²SCAN single point with band energies, 2 runs (7 atoms, 400 k-points): 12 s (bands at 72 k-points) and 18 s (bands at 157 k-points) on 4 vCPUs (AMD EPYC).", "r²SCAN single point with band energies, 5 runs (7 atoms, 400 k-points): from 11 s (bands at 456 k-points) to 14 s (bands at 1,003 k-points) on 16 vCPUs (AMD EPYC), summing to 59 s.", "BoltzTraP2, band interpolation and Boltzmann transport, 4 runs (7 atoms, 11 bands): from 13 s (72 irreducible k-points) to 19 s (456 irreducible k-points) on 4 vCPUs (AMD EPYC), summing to 64 s.", "Together these used 22 vCPU-minutes."]}}